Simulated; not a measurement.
{"title": "On GaF₃(01-12) at its sixfold site, one Ga atom takes 2 hfac in exchange for the surface's halide", "sort": "ligand exchange", "process": "A model of a step in thermal atomic layer etching. Materials and reagents are varied systematically, so this pair needn't be a known or workable etch.", "surface": "GaF₃(01-12) at its sixfold site. The reacting atom is one of the top Ga atoms, chosen for its bonds to F. It starts with 6 F as neighbours, of which 1 F is terminal.", "notation": "Each energy is that of its equation's right side less the left, so it's negative where energy is released. What isn't in square brackets is a gas. hfac is hexafluoroacetylacetonate.", "series": [{"series": "On fluorides and fluorinated surfaces, a metal atom takes 2 hfac in exchange for the surface's halide", "what_changes": "the surface", "here": "GaF₃(01-12) at its sixfold site"}, {"series": "On surfaces of GaF₃, a metal atom takes 2 hfac in exchange for the surface's halide", "what_changes": "the face or the site", "here": "GaF₃(01-12) at its sixfold site"}, {"series": "On GaF₃(01-12) at its sixfold site, one Ga atom takes 2 of an anionic ligand in exchange for the surface's halide", "what_changes": "the ligand", "here": "hfac"}, {"series": "On GaF₃(01-12) at its sixfold site, one Ga atom takes one hfac after another", "what_changes": "their number", "here": 2}], "method": {"slab": "The slab was cut from the crystal, at r²SCAN+rVV10's lattice, as a stoichiometric and nonpolar one whose ending the learned potential PET-MAD chose. Both its sides were relaxed in r²SCAN+rVV10 before its lowest atoms were held. For this record DFT relaxed all but the 56 held atoms of the slab's 192 (Ga₄₈F₁₄₄), in a periodic cell of 14.21 by 14.21 Å at 86° (2.01 nm²) that is 30 Å high.", "dft": "Plane-wave PAW DFT in our DFT code, with a cutoff of 570 eV (around which the plane waves fade out), the Γ point alone, Gaussian smearing of 0.02 eV and a dipole correction. Each gas is one molecule in a box, at the same cutoff. Structures were converged on r²SCAN+rVV10's own forces, to 0.03 eV/Å unless a doubt says otherwise, by our optimiser, in which a learned potential only chooses the next point. Each energy is then a single point with a search for lower electronic states, magnetic ones included. The values in HSE06-D3(BJ), rev-vdW-DF2, RPBE and ωB97M-V are such single points on r²SCAN+rVV10's structures, and not those methods' own minima or saddles. RPBE has no dispersion term, so can put a state that dispersion binds, as it does a large adsorbed molecule, far too high.", "search": "Each changed surface was searched with the potential PET-MAD-S 1.6, learned from r²SCAN without spin, with D3(BJ) added, in 144 to 816 relaxations from random starts, short hot dynamics, ligands placed anew and hops of anions. Only forms in which every ligand is whole and bonded to the reacting atom, and no other metal atom has moved by over 1.6 Å, were counted. Those counts include a deeper search, from new starts and with more moves of anions, for the surface with 2 hfac on its Ga atom and 2 F fewer and the surface without its Ga atom and 3 F. The vacancy was also searched without the limit on moves. Molecules' shapes and spins were searched with the learned potential OrbMol-v2. DFT relaxed the lowest one or few of each, and its own lowest is given. A lower form may exist.", "crystal": "The bulk crystal is GaF₃ in the space group R-3c, relaxed in r²SCAN+rVV10, with a 5×5×5 mesh of k-points."}, "known_errors": ["This sort missed our check against the temperatures at which chlorosilanes and TiCl₄ begin to etch fluoride powders, which tests only an order. Over 17 cases, the energy of an atom's whole removal from one flat face in r²SCAN+rVV10 put 28 of 38 like pairs (74%) in the measured order, where the mark was 75% and chance gives 50%. Those cases rest on seven slabs, and no other ligand or sort of surface was tested.", "A search with twice the effort and another seed led DFT to a form of one of the changed surfaces over 0.1 eV lower in 11 of 46 repeated cases (by up to 1.33 eV). Those repeats were made without any deeper search. On halides, slabs with 1.5 to 2.1 times the atoms changed 12 cases' energies by 0.076 eV on average (2.1% of their mean size), and by at most 0.22. VASP, on the same structures and where it found the same total moments, changed 26 cases' energies by 0.035 eV on average (1.3% of their mean size), and by at most 0.18. A finer k-mesh changed 24 cases' energies by 0.007 eV on average (0.2% of their mean size), and by at most 0.08.", "With two or more ligands on the atom, one search alone can miss a far lower form. ", "Molecules and crystals passed our check of the changes between like cases, against measured or tabulated enthalpies, which include the vibrations that these energies lack. r²SCAN+rVV10's mean errors, with their shares of the enthalpies' mean size, were 0.17 eV (5%) for 19 sublimations of halides, 0.10 eV (9%) for 13 gaseous dimers and adducts, 0.31 eV (33%) for 9 gas reactions that each exchange two to four F for Cl (half of it from InF₃ alone) and 0.33 eV (35%) for 4 reactions that form gaseous acetylacetonates. In the first two groups its values mostly lie above the enthalpies. On r²SCAN+rVV10's structures the four shares were 4, 8, 50 and 52% in HSE06-D3(BJ); 11, 10, 39 and 46% in rev-vdW-DF2; 43, 42, 41 and 53% in RPBE; 4, 5, 35 and 24% in ωB97M-V.", "Energies are electronic ones, extrapolated to no smearing, with no zero-point, thermal or entropy terms and no spin–orbit coupling. They hold for this slab and coverage, and the slab's size wasn't varied for this case.", "These are differences between minima. No barrier was calculated, nor any decomposition of the ligands, and each gas is the one written molecule, though some would condense or form larger ones."], "values": [{"quantity": "energy to take up the last ligand from its acid", "definition": "[the surface with 1 hfac on its Ga atom and 1 F fewer] + Hhfac → [the surface with 2 hfac on its Ga atom and 2 F fewer] + HF", "eV": {"r²SCAN+rVV10": 0.02, "HSE06-D3(BJ)": 0.42, "rev-vdW-DF2": 0.31, "RPBE": 1.81, "ωB97M-V": 0.05}, "agreement": "The 4 methods with dispersion agree on the sign, and span 0.40 eV."}, {"quantity": "energy for the atom to leave with its ligands", "definition": "[the surface with 2 hfac on its Ga atom and 2 F fewer] → [the surface without its Ga atom and 3 F] + GaF(hfac)₂", "eV": {"r²SCAN+rVV10": 4.65, "HSE06-D3(BJ)": 3.4, "rev-vdW-DF2": 3.14, "RPBE": -0.84, "ωB97M-V": 4.31}, "agreement": "The 4 methods with dispersion agree on the sign, and span 1.51 eV, or 32% of r²SCAN+rVV10's value. RPBE, without dispersion, has the opposite sign to r²SCAN+rVV10."}, {"quantity": "energy for the atom to leave as its plain halide", "definition": "[the starting surface] → [the surface without its Ga atom and 3 F] + GaF₃", "eV": {"r²SCAN+rVV10": 4.67, "HSE06-D3(BJ)": 4.11, "rev-vdW-DF2": 3.62, "RPBE": 2.06, "ωB97M-V": 4.39}, "agreement": "The 4 methods with dispersion agree on the sign, and span 1.05 eV, or 22% of r²SCAN+rVV10's value. RPBE, without dispersion, has the same sign as r²SCAN+rVV10."}, {"quantity": "energy of the whole removal from this site", "definition": "[the starting surface] + 2 Hhfac → [the surface without its Ga atom and 3 F] + GaF(hfac)₂ + 2 HF", "eV": {"r²SCAN+rVV10": 3.59, "HSE06-D3(BJ)": 3.12, "rev-vdW-DF2": 2.84, "RPBE": 1.68, "ωB97M-V": 3.32}, "agreement": "The 4 methods with dispersion agree on the sign, and span 0.75 eV, or 21% of r²SCAN+rVV10's value. RPBE, without dispersion, has the same sign as r²SCAN+rVV10."}, {"quantity": "energy of the vacancy's healing", "definition": "[the surface without its Ga atom and 3 F] → [the surface without its Ga atom and 3 F, with its other metal atoms free to change sites]", "eV": {"r²SCAN+rVV10": -0.97, "HSE06-D3(BJ)": -0.92, "rev-vdW-DF2": -0.96, "RPBE": -1.15, "ωB97M-V": -0.94}, "agreement": "The 4 methods with dispersion agree on the sign, and span 0.05 eV, or 5% of r²SCAN+rVV10's value. RPBE, without dispersion, has the same sign as r²SCAN+rVV10."}, {"quantity": "energy of the whole removal from the bulk crystal", "definition": "[one Ga atom's share of the bulk crystal] + 2 Hhfac → GaF(hfac)₂ + 2 HF", "eV": {"r²SCAN+rVV10": 1.85, "HSE06-D3(BJ)": 1.54, "rev-vdW-DF2": 1.43, "RPBE": 0.76, "ωB97M-V": 1.68}, "agreement": "The 4 methods with dispersion agree on the sign, and span 0.42 eV, or 23% of r²SCAN+rVV10's value. RPBE, without dispersion, has the same sign as r²SCAN+rVV10."}], "notes": ["In the search for the surface with 2 hfac on its Ga atom and 2 F fewer, the learned potential met a form 0.99 eV below its own lowest, in which a ligand was no longer bonded to the reacting atom, and which DFT didn't calculate. That form was passed over, so the state may be metastable.", "The energies of leaving and removal are to the vacancy at the atom's own site. Adding the energy of healing gives them once its neighbours have moved."], "states": {"about": "All of these are r²SCAN+rVV10's, unless a key names another method. An atom's number is its place in the cell, and a bonded neighbour is any atom within about 1.3 times the sum of the covalent radii. A slab's gap and edges are those of the whole thin slab at its k-points, surface states and underside included, so they aren't the material's own. Where a molecule has no bound empty level, its LUMO is a state of its box. The dipole is the whole cell's, and is positive where its positive end is on top. Numbers differ from state to state. Positions are those of the reacting atom, its ligands and their bonded neighbours, or of the atoms around a vacancy, with the vacuum along +z.", "each": [{"state": "the starting surface", "formula": "Ga₄₈F₁₄₄", "bonded_neighbours_Å": {"Ga46": "F182 1.74, F141 1.92, F149 1.94, F171 1.94, F168 1.96, F128 1.96"}, "bonds_that_tie_it_to_the_surface_Å": {"Ga46": [1.92, 1.94, 1.94, 1.96, 1.96]}, "bader_charges_e": {"Ga46": 2.22}, "gap_eV": {"r²SCAN+rVV10": 4.49, "HSE06-D3(BJ)": 6.03}, "band_edges_from_the_vacuum_eV": {"r²SCAN+rVV10": {"highest_filled": -10.25, "lowest_empty": -5.76}, "HSE06-D3(BJ)": {"highest_filled": -11.43, "lowest_empty": -5.4}}, "dipole_e_Å": 0.0, "positions_Å": "Ga46 4.77 7.76 15.10; F128 5.06 7.21 13.24; F141 6.63 7.32 15.37; F149 4.32 5.91 15.44; F168 5.35 9.52 14.47; F171 2.97 8.10 14.45; F182 4.41 8.32 16.70"}, {"state": "the surface with 1 hfac on its Ga atom and 1 F fewer", "formula": "Ga₄₈C₅HO₂F₁₄₉", "other_starts_relaxed_by_dft_lie_higher_by_eV": [0.0, 0.29], "bonded_neighbours_Å": {"Ga46": "O192 1.87, F171 1.87, F149 1.91, F141 1.91, F168 1.92, F128 1.93"}, "bonds_that_tie_it_to_the_surface_Å": {"Ga46": [1.87, 1.91, 1.91, 1.92, 1.93]}, "ligands'_bonds_to_metal_atoms_Å": ["hfac: O192–Ga46 1.87, F195–Ga42 2.21, O204–Ga44 1.92"], "rise_from_its_starting_place_Å": -0.12, "bader_charges_e": {"Ga46": 2.24, "O192": -1.25, "O204": -1.22, "sum over the ligands": -0.65}, "gap_eV": {"r²SCAN+rVV10": 3.33, "HSE06-D3(BJ)": 4.19}, "dipole_e_Å": 0.82}, {"state": "the surface with 2 hfac on its Ga atom and 2 F fewer", "formula": "Ga₄₈C₁₀H₂O₄F₁₅₄", "other_starts_relaxed_by_dft_lie_higher_by_eV": [0.04, 0.12, 0.13], "bonded_neighbours_Å": {"Ga46": "F149 1.85, F141 1.87, F170 1.89, F128 1.90, O205 1.88, O203 2.14"}, "bonds_that_tie_it_to_the_surface_Å": {"Ga46": [1.85, 1.87, 1.89, 1.9]}, "ligands'_bonds_to_metal_atoms_Å": ["hfac: O191–Ga34 1.92, F202–Ga31 2.15, O203–Ga31 2.06, O203–Ga46 2.14", "hfac: O205–Ga46 1.88, O217–Ga42 1.94"], "rise_from_its_starting_place_Å": -0.15, "bader_charges_e": {"Ga46": 2.21, "O191": -1.2, "O203": -1.23, "O205": -1.26, "O217": -1.21, "sum over the ligands": -1.28}, "gap_eV": {"r²SCAN+rVV10": 2.83, "HSE06-D3(BJ)": 3.7}, "band_edges_from_the_vacuum_eV": {"r²SCAN+rVV10": {"highest_filled": -8.05, "lowest_empty": -5.22}, "HSE06-D3(BJ)": {"highest_filled": -8.6, "lowest_empty": -4.9}}, "dipole_e_Å": 1.3, "positions_Å": "Ga31 8.29 7.75 14.77; Ga34 4.56 4.23 14.84; Ga42 5.05 11.30 14.87; Ga44 1.14 7.79 14.71; Ga46 4.68 7.80 14.94; F128 5.12 7.19 13.19; F141 5.40 9.44 14.43; F149 4.13 6.06 15.28; F170 2.94 8.22 14.35; O191 5.01 4.14 16.70; C192 5.13 4.91 17.67; C193 4.50 4.31 18.95; F194 3.21 4.05 18.71; F195 4.57 5.14 20.00; F196 5.12 3.18 19.27; C197 5.84 6.12 17.83; C198 6.64 6.87 17.00; C199 7.81 7.57 17.71; F200 7.54 8.84 17.96; F201 8.22 6.98 18.81; F202 8.89 7.55 16.83; O203 6.57 7.16 15.72; H204 6.02 6.33 18.88; O205 4.38 8.45 16.68; C206 3.53 8.97 17.48; C207 2.37 8.05 17.88; F208 1.33 8.69 18.37; F209 1.95 7.33 16.77; F210 2.78 7.14 18.76; C211 3.67 10.19 18.10; C212 4.68 11.10 17.73; C213 4.84 12.35 18.61; F214 4.95 12.00 19.91; F215 5.90 13.06 18.27; F216 3.74 13.11 18.49; O217 5.45 11.00 16.75; H218 2.97 10.48 18.87"}, {"state": "Hhfac", "formula": "C₅H₂O₂F₆", "bonded_neighbours_Å": {"H1": "O14 1.01"}, "bader_charges_e": {"H1": 0.65, "O14": -1.16}}, {"state": "HF", "formula": "HF", "bonded_neighbours_Å": {"H1": "F2 0.92"}, "bader_charges_e": {"H1": 0.72, "F2": -0.72}}, {"state": "the surface without its Ga atom and 3 F", "formula": "Ga₄₇F₁₄₁", "other_starts_relaxed_by_dft_lie_higher_by_eV": [0.04, 0.28, 0.29, 0.38], "bonded_neighbours_Å": {"F178": "Ga34 1.86, Ga44 2.02", "F165": "Ga42 1.74", "F140": "Ga31 1.74", "F127": "Ga25 1.88, Ga34 1.93", "Ga34": "F147 1.80, F148 1.85, F178 1.86, F127 1.93, F170 1.94", "Ga44": "F168 1.84, F95 1.85, F171 1.87, F169 1.95, F178 2.02, F179 2.05", "Ga35": "F177 1.73, F162 1.84, F142 1.87, F149 1.89, F143 1.94"}, "gap_eV": {"r²SCAN+rVV10": 4.25, "HSE06-D3(BJ)": 5.78}, "dipole_e_Å": 0.52, "positions_Å": "Ga34 4.30 5.63 14.39; Ga35 4.36 0.48 15.04; Ga44 1.24 7.34 14.86; F127 5.02 6.93 13.16; F140 6.70 7.30 15.70; F165 5.46 9.54 14.65; F178 3.23 7.01 15.01"}, {"state": "GaF(hfac)₂", "formula": "GaC₁₀H₂O₄F₁₃", "bonded_neighbours_Å": {"Ga1": "F2 1.74, O17 1.90, O3 1.90, O29 1.98, O15 1.98"}, "bader_charges_e": {"Ga1": 2.08, "F2": -0.73, "O3": -1.21, "O15": -1.19, "O17": -1.21, "O29": -1.19}, "homo_lumo_gap_eV": {"r²SCAN+rVV10": 3.5, "HSE06-D3(BJ)": 4.36}, "positions_Å": "Ga1 11.21 10.04 7.79; F2 11.65 10.11 6.10; O3 10.13 11.40 8.56; C4 8.86 11.46 8.57; C5 8.34 12.77 9.18; F6 8.75 12.86 10.45; F7 8.82 13.82 8.51; F8 7.01 12.84 9.17; C9 7.96 10.51 8.11; C10 8.42 9.29 7.61; C11 7.40 8.23 7.18; F12 6.14 8.69 7.21; F13 7.66 7.81 5.94; F14 7.47 7.18 8.01; O15 9.61 8.93 7.48; H16 6.91 10.71 8.17; O17 11.82 8.61 8.88; C18 12.93 8.52 9.50; C19 13.11 7.16 10.18; F20 13.04 6.18 9.28; F21 12.13 6.97 11.08; F22 14.28 7.07 10.82; C23 13.91 9.49 9.61; C24 13.73 10.75 9.04; C25 14.81 11.83 9.25; F26 14.31 12.81 10.01; F27 15.90 11.34 9.86; F28 15.17 12.35 8.08; O29 12.74 11.15 8.38; H30 14.80 9.27 10.17"}, {"state": "GaF₃", "formula": "GaF₃", "bonded_neighbours_Å": {"Ga1": "F4 1.72, F2 1.72, F3 1.72"}, "bader_charges_e": {"Ga1": 2.07, "F4": -0.69}}, {"state": "the surface without its Ga atom and 3 F, with its other metal atoms free to change sites", "formula": "Ga₄₇F₁₄₁", "other_starts_relaxed_by_dft_lie_higher_by_eV": [0.09, 0.1, 0.11, 0.23], "bonded_neighbours_Å": {"F168": "Ga31 1.72", "Ga31": "F168 1.72, F139 1.84, F138 1.90, F165 1.91, F127 2.01", "F165": "Ga42 1.85, Ga31 1.91", "F127": "Ga25 1.86, Ga31 2.01", "Ga34": "F140 1.72, F149 1.84, F147 1.87, F146 1.92, F171 1.93", "Ga36": "F177 1.76, F146 1.85, F89 1.87, F101 1.88, F104 1.91", "Ga44": "F95 1.85, F170 1.86, F169 1.89, F172 1.95, F97 1.98, F96 1.99", "Ga15": "F174 1.71, F179 1.89, F137 1.90, F99 1.91, F95 1.92"}, "gap_eV": {"r²SCAN+rVV10": 4.44, "HSE06-D3(BJ)": 5.98}, "dipole_e_Å": 0.3}]}, "run_times": ["r²SCAN+rVV10 relaxation in our DFT code, with the learned potential PET-MAD choosing the steps, 18 runs (188 to 218 atoms): 59 to 766 s each on 16 vCPUs (AMD EPYC, Intel Xeon).", "r²SCAN+rVV10 single point in our DFT code, with a search for lower electronic states, 18 runs (188 to 218 atoms): 106 to 629 s each on 16 vCPUs (AMD EPYC, Intel Xeon).", "search for low forms with the learned potential PET-MAD and D3(BJ), 8 runs (188 to 218 atoms): 2,874 to 7,573 s each on 16 vCPUs (AMD EPYC, Intel Xeon).", "rev-vdW-DF2 single point in our DFT code, with a search for lower electronic states, 5 runs (188 to 218 atoms): 71 to 191 s each on 16 vCPUs (AMD EPYC, Intel Xeon).", "RPBE single point in our DFT code, with a search for lower electronic states, 5 runs (188 to 218 atoms): 50 to 344 s each on 16 vCPUs (AMD EPYC, Intel Xeon).", "HSE06-D3(BJ) single point in our DFT code, with a search for lower electronic states (192 atoms): 21 s on one H200.", "ωB97M-V single point in our DFT code, with a search for lower electronic states (192 atoms): 58 s on one H200.", "HSE06-D3(BJ) single point in our DFT code, with a search for lower electronic states, 3 runs (188 to 205 atoms): 686 to 881 s each on 16 vCPUs (AMD EPYC, Intel Xeon).", "a run of our DFT code that needed more memory, 3 runs (188 to 205 atoms): 617 to 1,726 s each on 16 vCPUs (AMD EPYC, Intel Xeon).", "ωB97M-V single point in our DFT code, with a search for lower electronic states, 4 runs (188 to 218 atoms): 56 to 82 s each on one H100.", "HSE06-D3(BJ) single point in our DFT code, with a search for lower electronic states (218 atoms): 28 s on one H100.", "search for a molecule's low forms with the learned potential OrbMol-v2, 4 runs (2 to 30 atoms): 16 to 234 s each on 8 vCPUs (AMD EPYC).", "r²SCAN+rVV10 relaxation of a molecule in our DFT code, with the learned potential OrbMol-v2 choosing the steps, 4 runs (2 to 30 atoms): 12 to 94 s each on 16 vCPUs (AMD EPYC).", "r²SCAN+rVV10 single point of a molecule in our DFT code, with a search for lower electronic states, 2 runs (15 to 30 atoms): 29 to 75 s each on 16 vCPUs (AMD EPYC).", "rev-vdW-DF2 single point of a molecule in our DFT code, with a search for lower electronic states, 2 runs (15 to 30 atoms): 20 to 58 s each on 16 vCPUs (AMD EPYC).", "RPBE single point of a molecule in our DFT code, with a search for lower electronic states, 2 runs (15 to 30 atoms): 13 to 35 s each on 16 vCPUs (AMD EPYC).", "HSE06-D3(BJ) single point of a molecule in our DFT code, with a search for lower electronic states, 2 runs (15 to 30 atoms): 18 to 19 s each on one H200.", "ωB97M-V single point of a molecule in our DFT code, with a search for lower electronic states, 2 runs (15 to 30 atoms): 22 to 32 s each on one H200.", "r²SCAN+rVV10 single point of a molecule in our DFT code, with a search for lower electronic states, 2 runs (2 to 4 atoms): 29 to 32 s each on 8 vCPUs (AMD EPYC).", "rev-vdW-DF2 single point of a molecule in our DFT code, with a search for lower electronic states, 2 runs (2 to 4 atoms): 18 to 20 s each on 8 vCPUs (AMD EPYC).", "RPBE single point of a molecule in our DFT code, with a search for lower electronic states, 2 runs (2 to 4 atoms): 9 to 10 s each on 8 vCPUs (AMD EPYC).", "HSE06-D3(BJ) single point of a molecule in our DFT code, with a search for lower electronic states, 2 runs (2 to 4 atoms): 19 to 23 s each on 8 vCPUs (AMD EPYC).", "ωB97M-V single point of a molecule in our DFT code, with a search for lower electronic states, 2 runs (2 to 4 atoms): 61 to 66 s each on 8 vCPUs (AMD EPYC).", "r²SCAN+rVV10 single point of the bulk crystal in our DFT code, with a search for lower electronic states (8 atoms): 5 s on 16 vCPUs (AMD EPYC).", "rev-vdW-DF2 single point of the bulk crystal in our DFT code, with a search for lower electronic states (8 atoms): 5 s on 16 vCPUs (AMD EPYC).", "RPBE single point of the bulk crystal in our DFT code, with a search for lower electronic states (8 atoms): 4 s on 16 vCPUs (AMD EPYC).", "HSE06-D3(BJ) single point of the bulk crystal in our DFT code, with a search for lower electronic states (8 atoms): 56 s on 16 vCPUs (AMD EPYC).", "ωB97M-V single point of the bulk crystal in our DFT code, with a search for lower electronic states (8 atoms): 18 s on one H200."]}